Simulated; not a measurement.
{"formula": "MgGa2SiAs4", "space_group": "I-42m", "property": "Seebeck coefficient against doping and temperature", "of": {"carriers": "holes"}, "method": {"name": "Boltzmann equation at a constant relaxation time, on HSE06's bands with spin–orbit coupling, as our own script fitted them to its levels and r²SCAN's", "program": "The DFT code and BoltzTraP2 26.3.1"}, "notes": ["BoltzTraP2 interpolated the bands from 226 k-points that symmetry leaves distinct, and misses further points near the edges by about 1 meV.", "Each mass is that of one parabolic band with as many holes and the same conductivity or Seebeck coefficient.", "The values without an axis are for grains of all orientations side by side.", "While one sign of carrier conducts, the coefficient depends on how the relaxation time changes with energy, and not on its length. The second set of values has scattering in proportion to the density of states, which in doped crystals missed measurements by more, nearly always falling short, and sometimes had the wrong sign.", "Doping only moves the Fermi level in the static crystal's bands, which is crude at 10²¹ per cm³. Phonon drag and polarons are left out, and whether the crystal can be so doped or so heated isn't calculated.", "The remaining notes are on the crystal's structure and ground state.", "The gap in r²SCAN is typically 20 to 30% too narrow, by our tests."], "caution": "Some of these results are doubtful; see the notes after them.", "values": {"net_doping_per_cm3": [1e+18, 1e+19, 1e+20, 1e+21], "seebeck_coefficient_microvolt_per_K": {"300 K": [427, 250, 120, 45], "600 K": [577, 382, 208, 88], "900 K": [657, 460, 272, 124]}, "seebeck_coefficient_with_scattering_by_density_of_states_microvolt_per_K": {"300 K": [296, 128, 54, 15], "600 K": [445, 255, 110, 29], "900 K": [533, 338, 164, 47]}, "seebeck_coefficient_by_axis_microvolt_per_K": {"a": {"300 K": [444, 262, 120, 45], "600 K": [580, 385, 207, 87], "900 K": [657, 459, 271, 122]}, "c": {"300 K": [401, 230, 121, 45], "600 K": [570, 377, 210, 90], "900 K": [658, 461, 275, 128]}}, "conductivity_over_relaxation_time_1e18_per_ohm_m_s": {"300 K": [0.062, 0.59, 5.2, 43], "600 K": [0.052, 0.52, 4.9, 42], "900 K": [0.047, 0.47, 4.6, 39]}, "conductivity_over_relaxation_time_by_axis_1e18_per_ohm_m_s": {"a": {"300 K": [0.055, 0.54, 5.2, 41], "600 K": [0.05, 0.5, 4.8, 40], "900 K": [0.045, 0.45, 4.4, 38]}, "c": {"300 K": [0.077, 0.68, 5.3, 46], "600 K": [0.057, 0.56, 5.2, 45], "900 K": [0.05, 0.5, 4.9, 43]}}, "undoped_seebeck_coefficient_microvolt_per_K": {"900 K": -496}, "undoped_seebeck_coefficient_with_scattering_by_density_of_states_microvolt_per_K": {"900 K": -800}, "undoped_seebeck_coefficient_by_axis_microvolt_per_K": {"a": {"900 K": -544}, "c": {"900 K": -382}}, "undoped_conductivity_over_relaxation_time_1e18_per_ohm_m_s": {"900 K": 0.00046}, "undoped_conductivity_over_relaxation_time_by_axis_1e18_per_ohm_m_s": {"a": {"900 K": 0.00048}, "c": {"900 K": 0.0004}}, "undoped_carriers_of_each_sign_per_cm3": {"900 K": 2300000000000000.0}, "fermi_level_below_the_valence_band_top_eV": {"300 K": [-0.05, 0.02, 0.11, 0.33], "600 K": [-0.18, -0.06, 0.08, 0.31], "900 K": [-0.35, -0.17, 0.02, 0.29]}, "conductivity_mass_in_electron_masses": {"300 K": [0.45, 0.48, 0.54, 0.66], "600 K": [0.54, 0.54, 0.57, 0.68], "900 K": [0.6, 0.6, 0.62, 0.72]}, "seebeck_mass_in_electron_masses": {"300 K": [0.59, 0.68, 0.98, 1.5], "600 K": [0.95, 0.97, 1.1, 1.6], "900 K": [1.2, 1.2, 1.3, 1.6]}, "highest_power_factor_over_relaxation_time_1e10_W_per_m_K2_s": {"300 K": 8.8, "600 K": 33, "900 K": 61}, "doping_at_that_power_factor_per_cm3": {"300 K": 1e+21, "600 K": 1e+21, "900 K": 1e+21}, "seebeck_coefficient_at_that_power_factor_microvolt_per_K": {"300 K": 45, "600 K": 88, "900 K": 124}, "with_a_coefficient_of_at_least_100_microvolt_per_K": {"highest_power_factor_over_relaxation_time_1e10_W_per_m_K2_s": {"300 K": 8.0, "600 K": 32}, "doping_at_that_power_factor_per_cm3": {"300 K": 2e+20, "600 K": 7e+20}, "seebeck_coefficient_at_that_power_factor_microvolt_per_K": {"300 K": 101, "600 K": 101}}, "gap_of_these_bands_eV": 1.52}, "structure": {"cell": {"a": 5.769, "c": 11.111}, "sites": [["Mg", "2a", 0, 0, 0], ["Ga", "4d", 0, 0.5, 0.25], ["Si", "2b", 0, 0, 0.5], ["As", "8i", 0.2341, 0.2341, 0.3751]], "relaxed_in": "r²SCAN", "starting_structure": "a calculated one from the Alexandria database"}, "ground_state": {"method": "r²SCAN", "program": "dft", "energy_above_hull_meV_per_atom": 14, "magnetic_order": "none"}, "notes_on_the_results": {"notes": ["The bands are r²SCAN's, corrected by a fit to HSE06's own levels at 52 k-points. Near the edges the fit misses a point that is left out of it by about 2 meV, on average.", "The bands have a gap of 1.52 eV, against a gap of 1.12 eV in r²SCAN with spin–orbit coupling.", "Within 0.3 eV of their top, the valence bands have maxima at Γ (one valley) and at Γ (one valley, 0.08 eV lower).", "The undoped values hang on the gap, and the coefficient above all on the assumption that electrons and holes have the same relaxation time. At 900 K they hold only for a perfect crystal, since a real one's defects can outnumber so few carriers. At 900 K the coefficient can be tens of μV/K off, since the sums count no state over 18 kT from the Fermi level. At 300 and 600 K the gap is too wide for the sums to give them.", "The highest power factor is sought among the dopings of 10¹⁷ to 10²¹ per cm³ that give the coefficient the carriers' own sign, and leave the Fermi level within 0.5 eV of the gap. At 300, 600 and 900 K it is still rising at one of those limits. At 300 and 600 K its coefficient is under 100 μV/K in size, so the carriers' own conduction of heat would leave a poor thermoelectric."], "on_the_method": {"known_error": "In our only tests with gaps over 1 eV in r²SCAN, on three oxides and TiCoSb, whose gaps reach 2.2 eV, it fell short of all 14 measured coefficients, typically by a third."}}, "run_times": {"this_property": ["r²SCAN+SOC single point with band energies, 4 runs (8 atoms, 75 k-points): from 14 s (bands at 27 k-points) to 34 s (bands at 94 k-points) on 16 vCPUs (AMD EPYC), summing to 1.7 min.", "r²SCAN+SOC single point with band energies, 3 runs (8 atoms, 75 k-points): from 19 s (bands at 2 k-points) to 25 s (bands at 5 k-points) on 4 vCPUs (AMD EPYC), summing to 63 s.", "Gaussian-process model of a hybrid's correction to the bands, 3 runs: 2 to 3 s each on 4 vCPUs (AMD EPYC), summing to 7 s.", "HSE06+SOC single point with band energies, 2 runs (8 atoms, 16 k-points, light settings): 3.1 min (bands at 20 k-points) and 3.7 min (bands at 27 k-points) on 16 vCPUs (AMD EPYC).", "BoltzTraP2, band interpolation and Boltzmann transport (8 atoms, 16 bands, 226 irreducible k-points): 14 s on 4 vCPUs (AMD EPYC).", "BoltzTraP2, band interpolation and search for valleys (8 atoms, 16 bands, 226 irreducible k-points): 12 s on 4 vCPUs (AMD EPYC).", "Together these used 2.4 vCPU-hours."]}}